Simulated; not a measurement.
{"film": "amorphous In–Zn oxide (In:Zn = 1:2)", "defect": "an oxygen vacancy", "method": "Plane-wave PAW DFT in VASP 6.6.1, with the potentials In_d, Ga_d_GW, Zn, O and H, at 450 eV, in a periodic amorphous cell of about 72 metal atoms, made self-consistent at the one k-point (¼, ¼, ¼). Each run begins with a rough one in PBEsol, which in a charged cell gives a BRMIX warning, as it starts from neutral atoms. Every run is a single point at a structure that r²SCAN relaxed in our DFT code, in a cell that a learned potential had quenched. A defect's structure is a minimum from a search about one site. It needn't be the lowest there, nor its charge the stable one. The cell has one defect for about 100 O, and a uniform background cancels any charge. Its O are matched to the perfect film's by the least movement, which also names any vacant site, and a distance from the defect is from the nearest of that site and its H. The O K edge is the absorption of X-rays by one O's 1s electron, in the dipole approximation, as the mean of three polarisations. The cell is made self-consistent, without spin, with a whole 1s electron or half of one taken from that O and from the cell, in the meta-GGA r²SCAN or LAK. With that density held, the empty levels are found at four special k-points. A line's energy is its level, plus the cost in total energy of the whole hole in the same functional, plus one constant for each method, which puts crystalline ZnO's highest peak at 537.6 eV, the median of seven published spectra, which span 1.1 eV. Lines are Gaussians, 1 eV wide at half height, and there are no vibrations or excitations of a second electron. Everything is for 528 to 548 eV. The edge is where the cross-section first reaches 0.25 Mb, the mean energy is weighted by it, and a peak is a maximum that stands out by 3% of the highest. An initial-state shift is the depth of r²SCAN's 1s level with no hole, less the mean in the perfect cell. For that, the levels of the half of the atoms that lie furthest from the defect are aligned with the perfect cell's. The O is the hydroxyl's, or at a vacancy the one within 4 Å whose level the vacancy changes most, up or down. It's compared with the O at the same site of the perfect film. A film's spectrum would be the mean over all its O. In, Ga and Zn count as bonded to O within 2.65, 2.35 and 2.5 Å, and to H within 2.45, 2.2 and 2.25, and H to O within 1.3.", "film's_making": "The film is modelled by 7 cubic, periodic and stoichiometric cells of 156 atoms, with no surface and no hydrogen of their own. A learned potential cooled each from a melt, at 10 K/ps from 1,900 to 700 K, at no pressure. 1 more of this film's cells was dropped for beginning to crystallise. r²SCAN relaxed the cells to zero pressure, though a cube keeps a shear stress of about 1 GPa, and aged them: it put a vacancy (neutral, and +2) or a proton at each O, or a hydride beside each metal atom, relaxed, undid that and relaxed again, and kept any form that was over 0.04 eV lower with no O–O or metal–metal bond. A wider search can still find lower ones. A sputtered or ALD film isn't made so, and its structure may differ.", "known_errors": "At three sites in r²SCAN with a whole hole, a 3×3×3 mesh in place of the four k-points changed the cross-section by 1% on average, and moved the edge and peaks by at most 0.1 eV, though a faint peak can come or go. No larger cell was tried, and no second code has repeated a spectrum.", "lab_check": "Six measured peaks of crystalline β-Ga₂O₃, In₂O₃ and Mg(OH)₂ were compared with our nearest ones. On the scale that we had fixed beforehand, from the highest peaks of ZnO and MgO, r²SCAN's with a whole hole were 1.0 eV off on average, or 30% of the peaks' spacing, which misses our bar of 15%. That matched different peaks of MgO, so after seeing the spectra we set the scale here on ZnO alone. On it the miss is 0.5 eV (15%) with a whole hole in either functional, which is no fresh test. Half a hole does as well on the oxides, but gives no separate first peak in the hydroxide. The heights weren't checked, and we found no measured spectrum of a film like these or of a defect.", "series": "O K edges: oxygen vacancies in amorphous In–Zn oxide (In:Zn = 1:2)", "cell": {"name": "cell 1, site 98", "atoms_with_no_defect": "In24 Zn48 O84", "side_Å": 12.46, "film's_density_g/cm³": 6.17}, "charge": "0", "metals_about_the_vacant_site_in_the_perfect_film": "In4", "atoms_within_4_Å_of_the_defect_or_described_below,_by_their_numbers_in_this_cell,_xyz_in_Å": "the vacant site: 0.00 0.00 0.00; In 0: -1.66 0.13 0.31; In 9: 0.51 -1.69 0.46; O 90: 1.98 -0.94 -1.07; In 13: 0.65 -0.09 -2.38; O 150: -1.44 2.15 -0.48; O 145: 1.95 -0.79 1.70; Zn 36: 0.69 2.72 -0.57; In 6: 1.75 1.35 1.93; O 116: 2.39 1.84 -0.07; O 107: -1.61 -2.56 0.65; O 117: -1.91 -0.28 2.48; O 148: -1.32 -0.31 -2.91; O 93: 0.45 2.00 -2.49; O 74: 0.39 2.91 1.67; Zn 51: 3.49 0.27 -0.55; O 140: -3.66 -0.37 0.29; In 15: -1.72 2.22 -2.56; O 82: 0.58 -2.75 -2.60; O 118: 0.84 -3.73 1.07", "about_this_form": ["In r²SCAN this form's highest filled level lies 0.3 to 0.7 eV under the conduction edge. ", "The film doesn't go back once this defect is undone, so its changes include a lasting rearrangement."], "O": "atom 90", "is": "the most changed O within 4 Å", "neighbours_(and_how_many_O_each_metal_has)": "Zn at 2.01 Å (4 O), Zn at 2.03 Å (5 O), In at 2.05 Å (4 O), In at 2.25 Å (4 O)", "from_the_defect_Å": 2.44, "in_the_perfect_film": "Zn at 1.95 Å (4 O), Zn at 2.00 Å (4 O), In at 2.06 Å (6 O), In at 2.31 Å (5 O)", "moved_from_there_Å": 0.85, "initial-state_shift_in_r²SCAN_eV": 0.3, "of_which_the_change_from_the_perfect_film_eV": 0.56, "absorption_in_the_perfect_film": {"cross-section_in_Mb_at_every_0.5_eV_from_528_eV": {"r²SCAN, whole hole": "0.00 0.00 0.00 0.00 0.01 0.05 0.12 0.27 0.47 0.66 0.72 0.68 0.62 0.56 0.47 0.43 0.49 0.53 0.62 0.81 0.90 0.88 0.92 0.98 0.99 0.91 0.80 0.61 0.46 0.40 0.35 0.30 0.29 0.28 0.27 0.27 0.28 0.29 0.30 0.33 0.35", "r²SCAN, half a hole": "0.00 0.00 0.00 0.01 0.05 0.11 0.21 0.36 0.52 0.65 0.74 0.77 0.70 0.57 0.48 0.49 0.52 0.55 0.64 0.79 0.86 0.93 1.04 1.14 1.17 1.19 1.10 0.85 0.67 0.55 0.45 0.41 0.38 0.34 0.33 0.33 0.33 0.34 0.36 0.38 0.41", "LAK, whole hole": "0.00 0.00 0.00 0.00 0.02 0.06 0.14 0.28 0.47 0.63 0.70 0.67 0.60 0.52 0.44 0.42 0.48 0.53 0.62 0.80 0.86 0.84 0.87 0.94 0.95 0.89 0.78 0.59 0.44 0.38 0.34 0.30 0.28 0.27 0.26 0.27 0.28 0.29 0.30 0.32 0.35"}, "peaks_in_eV_(and_Mb)": {"r²SCAN, whole hole": "533.0 (0.72), 539.8 (1.00)", "r²SCAN, half a hole": "533.3 (0.77), 540.5 (1.19)", "LAK, whole hole": "533.1 (0.70), 537.9 (0.87), 539.8 (0.96)"}, "edge_eV": {"r²SCAN, whole hole": 531.45, "r²SCAN, half a hole": 531.15, "LAK, whole hole": 531.41}, "mean_energy_eV": {"r²SCAN, whole hole": 538.68, "r²SCAN, half a hole": 538.88, "LAK, whole hole": 538.66}}, "absorption_with_the_defect": {"cross-section_in_Mb_at_every_0.5_eV_from_528_eV": {"r²SCAN, whole hole": "0.00 0.00 0.00 0.00 0.01 0.05 0.21 0.52 0.72 0.62 0.51 0.53 0.68 0.78 0.70 0.62 0.61 0.61 0.66 0.77 0.74 0.69 0.68 0.63 0.54 0.50 0.52 0.54 0.53 0.47 0.45 0.44 0.44 0.42 0.36 0.32 0.33 0.35 0.36 0.38 0.39", "r²SCAN, half a hole": "0.00 0.00 0.00 0.01 0.04 0.14 0.37 0.66 0.76 0.65 0.58 0.65 0.78 0.80 0.75 0.73 0.72 0.72 0.78 0.81 0.80 0.82 0.81 0.72 0.65 0.64 0.69 0.70 0.63 0.57 0.55 0.54 0.53 0.46 0.39 0.38 0.39 0.41 0.43 0.44 0.45", "LAK, whole hole": "0.00 0.00 0.00 0.00 0.01 0.07 0.26 0.56 0.67 0.57 0.49 0.54 0.69 0.75 0.64 0.59 0.58 0.59 0.65 0.74 0.70 0.65 0.64 0.59 0.51 0.48 0.50 0.53 0.52 0.46 0.44 0.44 0.43 0.42 0.35 0.31 0.32 0.34 0.36 0.37 0.39"}, "peaks_in_eV_(and_Mb)": {"r²SCAN, whole hole": "532.0 (0.72), 534.5 (0.78), 537.6 (0.78), 541.6 (0.55)", "r²SCAN, half a hole": "531.9 (0.76), 534.3 (0.80), 538.7 (0.83), 541.3 (0.71)", "LAK, whole hole": "531.9 (0.67), 534.4 (0.75), 537.6 (0.74), 541.6 (0.53)"}, "edge_eV": {"r²SCAN, whole hole": 531.08, "r²SCAN, half a hole": 530.78, "LAK, whole hole": 530.99}, "mean_energy_eV": {"r²SCAN, whole hole": 538.62, "r²SCAN, half a hole": 538.62, "LAK, whole hole": 538.59}}, "change_from_the_perfect_film_eV": {"edge": {"r²SCAN, whole hole": -0.37, "r²SCAN, half a hole": -0.37, "LAK, whole hole": -0.42}, "mean energy": {"r²SCAN, whole hole": -0.06, "r²SCAN, half a hole": -0.27, "LAK, whole hole": -0.07}}, "run_times": ["r²SCAN ground state, with core levels and field gradients, in VASP, 2 runs (155 to 156 atoms): 532 to 585 s each on 16 vCPUs (AMD EPYC, Intel Xeon).", "r²SCAN single point with a core hole, and its absorption at that density, in VASP, 2 runs (155 to 156 atoms): 1,175 to 2,904 s each on 16 vCPUs (AMD EPYC, Intel Xeon).", "r²SCAN single point with half a core hole, and its absorption at that density, in VASP, 2 runs (155 to 156 atoms): 1,236 to 3,657 s each on 16 vCPUs (AMD EPYC, Intel Xeon).", "LAK single point with a core hole, and its absorption at that density, in VASP, 2 runs (155 to 156 atoms): 1,317 to 1,682 s each on 16 vCPUs (Intel Xeon).", "LAK ground state, with core levels and field gradients, in VASP, 2 runs (155 to 156 atoms): 792 to 831 s each on 16 vCPUs (AMD EPYC)."]}